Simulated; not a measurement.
{"formula": "AgInAl4Se8", "space_group": "C2", "property": "surface energy and band edges", "of": {"face": "(0 0 1)", "terminations": ["AgAlSe2, with AlSe at 1.93 Å beneath it as cut", "AlSe, with Se at 0.22 Å beneath it as cut"]}, "method": {"name": "r²SCAN+rVV10 on a slab, with HSE06 for the band edges that are marked so", "program": "dft", "known_error": "In our tests on ten faces, ionisation energies were on average 0.4 eV off in HSE06 and 0.8 in r²SCAN, and up to 1.1 and 1.7 too low (MgO), and seven faces' affinities 0.3 and 0.4 eV off on average, and up to 0.9 and 1.2; the surface energy is untested."}, "notes": ["The band edges are the crystal's own, and leave out the face's states in the gap, which either side may hold.", "The cut breaks 4.6 Al–Se (2.36 to 2.47 Å) and 2.3 Ag–Se (2.61 Å) bonds per nm², for the two new faces together.", "The slab's two sides differ, so its energy and stress are their means, and any pair of numbers is in the order of the terminations.", "The slab is bare and stoichiometric. A learned potential (PET-OMat) chose its cut and starting positions, from which r²SCAN+rVV10 relaxed it, with its middle held. A reconstruction may have been missed.", "The remaining notes are on the crystal's structure and ground state.", "r²SCAN+rVV10 puts Cu's and Ag's filled d levels too high, so such a compound's gap is typically 0.6 to 1.1 eV too narrow, and can close."], "values": {"mean_surface_energy_J_per_m2": 0.62, "ionisation_energy_eV": [6.74, 5.66], "electron_affinity_eV": [5.52, 4.44], "ionisation_energy_hse06_eV": [7.15, 6.02], "electron_affinity_hse06_eV": [5.38, 4.25], "filled_surface_states_above_valence_top_eV": 0.29, "mean_tensile_surface_stress_averaged_over_directions_N_per_m": 0.3, "outer_atoms_move_out_from_slab_middle_A": [{"Se": {"least": -0.04, "greatest": 0.95}, "Al": -0.28, "Ag": -0.43}, {"Al": -0.51, "Se": -0.02}]}, "structure": {"cell": {"a": 8.102, "b": 10.757, "c": 8.107, "beta": 90.42}, "sites": [["Ag", "2a", 0, 0, 0], ["In", "2b", 0, 0.5121, 0.5], ["Al", "2a", 0, 0.5201, 0], ["Al", "2b", 0, 0.9911, 0.5], ["Al", "4c", 0.2419, 0.7567, 0.243], ["Se", "4c", -0.0013, 0.3735, 0.7663], ["Se", "4c", 0.0105, 0.863, 0.734], ["Se", "4c", 0.227, 0.1411, 0.4978], ["Se", "4c", 0.2393, 0.6441, 0.9938]], "relaxed_in": "r²SCAN+rVV10", "starting_structure": "a calculated one from the Materials Project", "slab": {"atoms": 42, "thickness_A": 24.3, "surface_cell": {"a": 6.73, "b": 6.73, "gamma": 106.0}}}, "ground_state": {"method": "r²SCAN+rVV10", "program": "dft", "energy_above_hull_meV_per_atom": 1, "magnetic_order": "none"}, "run_times": {"this_property": ["The learned potential PET-OMat, first guess at the structure, which DFT may not use (14 atoms): 6 s on 4 vCPUs (AMD EPYC).", "The learned potential PET-OMat, screening and relaxations of candidate slabs, 4 runs (at most 128 atoms): from 39 s (1 face) to 6.2 min (17 faces) on 16 vCPUs, summing to 9.7 min.", "r²SCAN+rVV10 relaxation in a fixed cell, 4 runs (cell with vacuum): from 47 s (70 atoms, 4 k-points, 9 steps) to 81 s (42 atoms, 9 k-points, 7 steps) on 16 vCPUs, summing to 4.0 min.", "r²SCAN+rVV10 single point, 16 runs: from 18 s (42 atoms, 4 k-points, cell with vacuum) to 8.9 min (84 atoms, 35 k-points, cell with vacuum) on 16 vCPUs, summing to 36 min.", "r²SCAN+rVV10 single point, 5 runs: from 31 s (14 atoms, 3×3×3 k-mesh) to 54 s (14 atoms, 36 k-points) on 4 vCPUs (Intel Xeon), summing to 3.7 min.", "r²SCAN+rVV10 single point with band energies, 2 runs (cell with vacuum): 32 s (42 atoms, 9 k-points, bands at 20 k-points) and 4.3 min (70 atoms, 6 k-points, bands at 14 k-points) on 16 vCPUs.", "r²SCAN+rVV10 single point with band energies, 2 runs (14 atoms, bands at 1 k-point): 29 s (3×3×3 k-mesh) and 44 s (48 k-points) on 4 vCPUs (Intel Xeon).", "HSE06 single point with band energies (14 atoms, 48 k-points, bands at 1 k-point): 72 s on 16 vCPUs (Intel Xeon).", "HSE06 single point, 2 runs (4 k-points, cell with vacuum): 37 s (28 atoms) and 2.9 min (42 atoms) on 16 vCPUs (Intel Xeon).", "Together these used 16 vCPU-hours.", "These runs were for 5 cuts of its faces together."]}}